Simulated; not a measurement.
{"formula": "BaCrAsO6", "space_group": "P312", "property": "band gap and magnetic moments under pressure", "method": {"name": "r²SCAN+U (U = 1 eV on Cr), from cells of slightly less and more volume with the shape and atoms relaxed, at 0 K", "program": "dft", "known_error": "In our tests of r²SCAN on nine mostly stiff crystals without moments, the gap's dE/d ln V was on average 1.0 eV from the measured one and its dE/dP 7 meV per GPa, though a soft crystal's error per GPa can be many times that, and those tests say nothing of a magnet's slopes."}, "notes": ["The remaining notes are on the crystal's structure and ground state.", "In our tests on oxides, the gap in r²SCAN with a U missed measured ones by 0.5 eV on average, and was about as often too wide as too narrow.", "r²SCAN+U can choose the wrong magnetic order, or give one to a crystal that really has none."], "caution": "Some of these results are doubtful; see the notes after them.", "values": {"gap_slope_with_pressure_meV_per_GPa": 8.5, "gap_slope_with_log_volume_eV": -0.85, "least_direct_gap_slope_with_log_volume_eV": -1.0, "log_moment_slope_with_log_volume": 0.56, "hydrostatic_bulk_modulus_GPa": 100}, "structure": {"cell": {"a": 4.968, "c": 5.719}, "sites": [["Ba", "1a", 0, 0, 0], ["Cr", "1d", "1/3", "2/3", 0.5], ["As", "1f", "2/3", "1/3", 0.5], ["O", "6l", 0.407, 0.0038, 0.6858]], "relaxed_in": "r²SCAN+U (U = 1 eV on Cr)", "starting_structure": "a calculated one from the Alexandria database"}, "ground_state": {"method": "r²SCAN+U", "program": "dft", "energy_above_hull_meV_per_atom": 120, "band_gap_eV": 1.18, "magnetic_order": "antiferromagnetic"}, "notes_on_the_results": {"notes": ["With 2% less and more volume (steps of 0.02 in ln V), and the shape and atoms relaxed, in the same magnetic order, the pressure changes by +2.09 and −1.92 GPa, which is a bulk modulus of 100 GPa. Each 1% of volume changes a by 0.18% and c by 0.63%.", "The r²SCAN+U gap changes by +18 meV when squeezed and by −16 meV when stretched, so dE/d ln V is −0.85 eV and dE/dP is 8.5 meV per GPa.", "The least direct gap changes by +21 meV when squeezed and by −19 meV when stretched, so its dE/d ln V is −1.00 eV and its dE/dP is 9.9 meV per GPa.", "The integral of the spin density's size, which is 0.17 μB per atom, changes by −1.09% when squeezed and by +1.15% when stretched, so d ln m/d ln V is 0.56.", "A slope of under 1 eV in the volume is within the method's error, so even its sign is unsure."]}, "run_times": {"this_property": ["r²SCAN+U relaxation in a fixed cell, 7 runs (18 atoms, 168 k-points, spin-polarised): from 25 s (2 steps) to 79 s (5 steps) on 16 vCPUs (AMD EPYC), summing to 7.4 min.", "r²SCAN+U single point with band energies, 3 runs (18 atoms, 168 k-points, bands at 43 k-points, spin-polarised): 34 to 53 s each on 16 vCPUs, summing to 2.0 min.", "Together these used 2.5 vCPU-hours."]}}